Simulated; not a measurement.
{"formula": "Sr2CaZn", "space_group": "P4mm", "property": "Bader charges", "method": {"name": "r²SCAN, with Bader's analysis of the density", "program": "our DFT code", "known_error": "In our tests on over 100 crystals, our DFT code's and VASP's mean charges of an element differed by 0.01 e in the median, and by about 0.3 e at most, in perchlorates, where our DFT code's match a calculation with all the electrons."}, "notes": ["Sites are numbered by element in the order of the structure's list, and are given only where an element's atoms differ by 0.05 e or more.", "A Bader charge is not an oxidation state: in a salt it's usually smaller, and in an alloy it also counts how the atoms share the space.", "Our own script averages the atoms' charges, and gives any maximum of the density on a bond between two like atoms of a non-metal or metalloid to those atoms.", "Electrons between the atoms, as in an electride, count as an atom's unless the density has a maximum there."], "structure": {"cell": {"a": 3.914, "c": 10.143}, "sites": [["Sr", "1a", 0, 0, 0], ["Sr", "1b", 0.5, 0.5, 0.3389], ["Ca", "1a", 0, 0, 0.6462], ["Zn", "1b", 0.5, 0.5, 0.8058]], "relaxed_in": "r²SCAN", "starting_structure": "a calculated one from the Alexandria database"}, "values": {"mean_charges_e": {"Sr": 0.69, "Ca": 0.56, "Zn": -1.94}, "charges_of_unlike_sites_e": {"Sr1": 1.0, "Sr2": 0.38}, "mean_basin_volumes_Å3": {"Sr": 36.7, "Ca": 32.8, "Zn": 49.2}}, "ground_state": {"method": "r²SCAN", "program": "our DFT code", "energy_above_hull_meV_per_atom": 42, "magnetic_order": "none"}, "run_times": {"this_property": ["Our DFT code, r²SCAN single point with Bader charges (4 atoms, 1,352 k-points): 28 s on 4 vCPUs (AMD EPYC)."]}}